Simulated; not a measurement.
{"fragment": "Co(acac)2", "formula": "CoC10H14O4", "abbreviations": {"acac": "acetylacetonate, C5H7O2"}, "face": "CoSi₂(111)", "about": "Part of a network of reactions for the thermal atomic layer deposition of CoSi2 on itself. The slab was cut from the crystal at rev-vdW-DF2's lattice (a = 5.349 Å), and is 10.7 Å thick, with its lowest 50% of atoms held and Si outermost. In rev-vdW-DF2 it had the lowest surface energy of 18 endings of 9 low-index faces that aren't polar, each in its smallest cell, at chemical potentials midway between those of the film's equilibria with its two neighbouring solids. In rev-vdW-DF2's tests of this slab with Cl, CO and an adatom, a finer k-mesh than the energies' moved an energy of adsorption by up to 0.02 eV (1.6%), a wider cell (where the site was the same) by 0.01 eV (1.2%), and more held layers by 0.09 eV (7.5%), where the percentages are of those energies' mean size.", "method": "Plane-wave PAW DFT. rev-vdW-DF2 made the structures and vibrations, from starts that learned potentials proposed, and r²SCAN+rVV10, optB88-vdW and RPBE are single points on those structures. optB88-vdW is close kin to rev-vdW-DF2, so their agreement shows little, and RPBE has no dispersion, so it binds large fragments too weakly. A star marks what is adsorbed. Each fragment is alone in its cell on a clean face, where a film that grows is crowded and rough. Energies are electronic, with no zero-point energy unless they say so. The slab is Co48Si96, with its lowest 72 atoms held, in a cell of 1.49 nm² by 30 Å, with a dipole correction. Its k-mesh is 2×2 shifted for structures and 3×3 shifted for energies, which are extrapolated from a Gaussian smearing of 0.2 eV. Each energy had a search for lower electronic states. rev-vdW-DF2's also tested for a magnet, and the other methods have spin only where it found one. Free molecules and solids were relaxed in rev-vdW-DF2 too, in cells and meshes of their own, and each method has one cutoff for them and the slab. Atoms count as bonded within 1.22 times the sum of their covalent radii plus 0.1 Å, and hollows of different stacking aren't told apart. Wavenumbers are with the slab held still, so by the reduced mass the stretch of a bond to one of its atoms is too low, by up to about half where that atom is much the lighter.", "search": "The learned potential PET-MAD relaxed 112 starts, which were made by bringing the free molecule down onto the face, and as that could put its centre on the slab, 72 more that were docked. It then tried 96 changes to the lowest. Another learned potential relaxed 144 more starts. DFT relaxed 4 of the proposed structures.", "known_errors": ["Against 9 binding energies of H, O and small molecules on Ru, Rh and Ir, derived from measurements, the mean absolute error was 0.33 eV (29% of the mean size) in rev-vdW-DF2, 0.49 (43%) in r²SCAN+rVV10, 0.33 (29%) in optB88-vdW and 0.29 (25%) in RPBE. In rev-vdW-DF2, all of them were too strong. RPBE's error is mostly that of NH₃ and two alkanes, which it binds too weakly or not at all. In rev-vdW-DF2, 7 differences between them of over 0.2 eV (0.61 on average) were 25% off, and 100% had the right sign. So rev-vdW-DF2 missed our pass mark (0.2 eV and 25%, with differences under 50% off and 85% right in sign). Trends between faces are barely tested. No measured case had a halogen, a precursor or a large ligand, or was on Mo or a compound.", "In all 26 whole reactions that were checked against tabulated enthalpies (of metal halides, carbonyls and RuO₄), all four methods put the way from the gaseous precursor to the film too far uphill, by a mean 1.6 to 1.9 eV a molecule (47% to 57% of the mean size). Their spread doesn't show this error, and how it's shared among the steps is unknown.", "A random 75 early fragments were searched again, about three times as hard and from another seed. In rev-vdW-DF2 that found a state over 0.1 eV lower (3% of a mean formation energy) in 6 of them, by at most 0.8 eV. The larger ones among them had had about 50 to 65 starts on PET-MAD, where later ones have 112."], "adsorption_energy_eV": {"reaction": "Co(acac)2(g) → Co(acac)2*", "unpaired_electrons_in_the_gas": 1, "rev-vdW-DF2": -1.98, "r²SCAN+rVV10": -2.17, "optB88-vdW": -1.99, "RPBE": 0.68, "range": "2.85 eV, 167% of their mean size (0.19 eV without RPBE)", "signs": "differ, but only by RPBE's"}, "formation_energy_eV": {"reaction": "Co(solid) + 10 CH4(g) + 4 H2O(g) → Co(acac)2* + 17 H2(g)", "rev-vdW-DF2": 9.4, "r²SCAN+rVV10": 10.21, "optB88-vdW": 8.96, "RPBE": 13.73, "range": "4.77 eV, 45% of their mean size (1.25 eV without RPBE)", "signs": "agree"}, "desorption": {"about": "Whole, by detailed balance with an ideal gas, assuming that every collision sticks with no barrier, on 15 sites a nm². It may react sooner. The adsorbate's atoms vibrate harmonically on a rigid slab, with imaginary modes and those under 50 cm⁻¹ raised to that, which understates the entropy of what is loosely bound.", "°C": [200, 300, 400], "rev-vdW-DF2_zero_point_change_on_adsorbing_eV": -0.03, "free_energy_of_adsorption_at_10_Pa_eV": {"rev-vdW-DF2": [-0.33, 0.02, 0.36], "r²SCAN+rVV10": [-0.52, -0.17, 0.17], "optB88-vdW": [-0.35, 0.0, 0.35]}, "log10_rate_constant_per_s": {"rev-vdW-DF2": [0.2, 3.8, 6.3], "r²SCAN+rVV10": [-1.8, 2.2, 4.9], "optB88-vdW": [0.0, 3.7, 6.2], "range": [2.0, 1.6, 1.4]}, "unbound_at_this_structure_or_too_weakly_bound_for_a_rate_in": ["RPBE"]}, "in_rev-vdW-DF2": {"bonded": "Co to 1 Si; C to 1 Si (×2); O to 1 Co and 1 Si", "bonds_to_the_slab_Å": {"Co1–Si(s)": [2.44], "C8–Si(s)": [2.02], "O15–Si(s)": [1.73], "O15–Co(s)": [2.06], "C22–Si(s)": [2.11]}, "own_bonds_Å": {"C2–C6": 1.49, "Co1–O7": 1.94, "C6–O7": 1.27, "C6–C8": 1.45, "Co1–C10": 1.95, "C8–C10": 1.53, "C10–C11": 1.53, "C10–O15": 1.46, "C16–C20": 1.5, "Co1–O21": 1.99, "C20–O21": 1.25, "C20–C22": 1.48, "C22–C24": 1.46, "C24–C25": 1.5, "Co1–O29": 1.95, "C24–O29": 1.26}, "bader_charge_e": -1.51, "bader_charges_e": {"Co1": 0.78, "C2": 0.0, "C6": 0.78, "O7": -1.08, "C8": -0.48, "C10": 0.28, "C11": 0.02, "O15": -1.26, "C16": 0.0, "C20": 0.85, "O21": -1.12, "C22": -0.4, "C24": 0.81, "C25": 0.01, "O29": -1.12}, "work_function_eV": {"clean": 5.15, "with_it": 3.87}, "d_band_centre_of_the_bonded_atoms_when_clean_eV": -1.25, "moment_of_the_cell_μB": 0.74, "largest_move_of_a_slab_atom_Å": 0.13, "wavenumbers_cm-1": "66 71 84 111 114 120 126 127 137 143 166 176 188 191 202 216 224 237 255 274 283 319 329 361 396 416 422 425 483 518 539 562 608 618 639 648 660 814 869 887 901 909 949 952 969 979 986 991 996 1007 1023 1043 1104 1147 1164 1213 1311 1322 1335 1340 1349 1356 1391 1400 1402 1409 1417 1419 1420 1436 1486 1502 1561 2892 2913 2918 2923 2926 2968 2981 2991 2994 3014 3042 3045 3048 3049", "poses_and_their_eV_above_it_on_the_structures_mesh": [["Co to 1 Si; C to 1 Si (×2); O to 1 Co and 1 Si", 0.0], ["Co to 1 Co; C to 1 Co and 1 Si (×2); O to 1 Si (×2); C to 1 Si", 0.13], ["Co to 1 Co and 1 Si; C to 1 Co and 1 Si; O to 1 Si (×2); C to 1 Si", 0.19], ["Co to 1 Co and 1 Si; C to 1 Co; O to 1 Si; C to 1 Si (×2)", 0.22]], "structure_Å": "Co1 0.00 0.00 1.98; C2 -3.24 -2.38 3.09; H3 -3.93 -1.57 3.33; H4 -3.69 -3.06 2.35; H5 -3.04 -2.98 3.99; C6 -1.95 -1.84 2.56; O7 -1.72 -0.59 2.64; C8 -0.93 -2.68 1.96; H9 -0.91 -3.70 2.39; C10 0.38 -1.91 2.10; C11 0.97 -2.17 3.49; H12 1.95 -1.69 3.60; H13 1.10 -3.26 3.63; H14 0.30 -1.79 4.28; O15 1.39 -2.39 1.16; C16 -0.04 4.13 3.13; H17 -1.13 4.21 3.11; H18 0.31 4.17 4.17; H19 0.41 4.98 2.59; C20 0.40 2.83 2.53; O21 -0.41 1.88 2.49; C22 1.81 2.69 2.13; H23 2.41 3.58 2.34; C24 2.44 1.45 2.58; C25 3.82 1.48 3.16; H26 4.44 2.25 2.67; H27 4.30 0.50 3.08; H28 3.74 1.75 4.23; O29 1.85 0.34 2.49; Si(s) -1.33 0.57 0.02; Si(s) -1.39 -3.09 0.03; Co(s) 0.83 -3.21 -0.64; Si(s) 1.99 -1.22 0.03; Si(s) 1.91 2.54 0.03"}, "doubts": ["Some of these results are doubtful; see the notes after them."], "notes_on_the_results": {"doubts": ["Each method takes the free molecule at its own lowest spin, with 1 unpaired electron in rev-vdW-DF2, but 3 in r²SCAN+rVV10. On the surface they all began from rev-vdW-DF2's spin, so one that favours another may bind it too weakly, by up to several tenths of an eV."]}, "run_times": ["a search for a fragment's poses with the learned potential PET-MAD (173 atoms): 4,195 s on 16 vCPUs (AMD EPYC).", "relaxations with a learned potential, and not DFT (173 atoms): 67 s on one shared H100.", "rev-vdW-DF2 relaxation of a slab, 5 runs (144 to 173 atoms): 66 to 1,186 s each on 16 vCPUs (AMD EPYC, Intel Xeon).", "rev-vdW-DF2 single point on a slab, with a search for lower electronic states, 2 runs (144 atoms): 41 to 635 s each on 16 vCPUs (AMD EPYC).", "r²SCAN+rVV10 single point on a slab, with a search for lower electronic states (144 atoms): 256 s on 16 vCPUs (AMD EPYC).", "optB88-vdW single point on a slab, with a search for lower electronic states (144 atoms): 76 s on 16 vCPUs (AMD EPYC).", "RPBE single point on a slab, with a search for lower electronic states (144 atoms): 65 s on 16 vCPUs (AMD EPYC).", "rev-vdW-DF2 single point on a slab, with a search for lower electronic states (173 atoms): 594 s on 32 vCPUs (Intel Xeon).", "rev-vdW-DF2 force constants of an adsorbate by finite differences in the DFT code, 5 runs (173 atoms): 2,019 to 2,796 s each on 16 vCPUs (AMD EPYC).", "r²SCAN+rVV10 single point on a slab, with a search for lower electronic states (173 atoms): 968 s on 32 vCPUs (Intel Xeon).", "optB88-vdW single point on a slab, with a search for lower electronic states (173 atoms): 513 s on 32 vCPUs (AMD EPYC).", "RPBE single point on a slab, with a search for lower electronic states (173 atoms): 457 s on 32 vCPUs (Intel Xeon)."]}